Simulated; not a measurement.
{"formula": "Ba2Pd4SnAs3", "space_group": "P-4m2", "property": "Bader charges", "method": {"name": "r²SCAN, with Bader's analysis of the density", "program": "our DFT code", "known_error": "In our tests on over 100 crystals, our DFT code's and VASP's mean charges of an element differed by 0.01 e in the median, and by about 0.3 e at most, in perchlorates, where our DFT code's match a calculation with all the electrons."}, "notes": ["Sites are numbered by element in the order of the structure's list, and are given only where an element's atoms differ by 0.05 e or more.", "A Bader charge is not an oxidation state: in a salt it's usually smaller, and in an alloy it also counts how the atoms share the space.", "Our own script averages the atoms' charges, and gives any maximum of the density on a bond between two like atoms of a non-metal or metalloid to those atoms.", "Electrons between the atoms, as in an electride, count as an atom's unless the density has a maximum there.", "The values leave out spin–orbit coupling."], "structure": {"cell": {"a": 4.55, "c": 10.559}, "sites": [["Ba", "2g", 0, 0.5, 0.2404], ["Pd", "1a", 0, 0, 0], ["Pd", "1b", 0.5, 0.5, 0], ["Pd", "2g", 0, 0.5, 0.6331], ["Sn", "1c", 0.5, 0.5, 0.5], ["As", "1d", 0, 0, 0.5], ["As", "2g", 0, 0.5, 0.8791]], "relaxed_in": "r²SCAN", "starting_structure": "a calculated one from the Alexandria database"}, "values": {"mean_charges_e": {"Ba": 1.29, "Pd": -0.42, "Sn": 0.37, "As": -0.42}, "charges_of_unlike_sites_e": {"Pd1": -0.27, "Pd2": -0.27, "Pd3": -0.58}, "mean_basin_volumes_Å3": {"Ba": 24.6, "Pd": 20.6, "Sn": 21.8, "As": 21.8}}, "ground_state": {"method": "r²SCAN", "program": "our DFT code", "energy_above_hull_meV_per_atom": 56, "magnetic_order": "none"}, "run_times": {"this_property": ["Our DFT code, r²SCAN single point with Bader charges (10 atoms, 384 k-points): 40 s on 4 vCPUs (AMD EPYC)."]}}